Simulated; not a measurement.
{"formula": "BaPdPt2Ga4", "space_group": "R-3m", "property": "orbital make-up of the electronic states", "method": {"name": "r²SCAN, with Löwdin's projections of the states", "program": "our DFT code", "known_error": "In our tests on 61 crystals, our DFT code and VASP agreed within 0.05 eV on a centre and 1 point on a share nine times in ten, but another choice of orbitals often changes a share by 10 to 60% of itself, and typically moves a centre by 0.1 eV, or by 0.3 for an early metal's d and 0.7 for a metal's p."}, "notes": ["Our DFT code projects the states on free atoms' orbitals, made orthogonal by Löwdin's method, and our own script averages over energy, so counts and shares are approximate.", "A shell's centre is the mean energy of the middle 80% of its filled states, over all its element's atoms, and its marks are the means around their 10% and 90% points. Its count includes its share of the bonds, so a formally empty shell has one too.", "Energies are from the Fermi level, and states are counted down to −12 eV, or −17 for Ba 5p, Ga 4s and Ga 4p. A shell may have gaps between its marks, so its centre is a mean and needn't be a level. Weight in a distant band can pull a mark far out, and the centre too.", "Densities of states are of both spins, and are converged to about 5%, except beside narrow peaks and in dips. Those at the Fermi level are averaged over about 0.1 eV, so beside a steep edge they take in its tail.", "The rest of the states lies in shells that aren't named, such as most elements' outer s, or in no orbital, as between the atoms. Most metals' empty p shells aren't projected on, so their neighbours' counts and shares take in part of that weight.", "The empty d shell of Ba is projected on for the shares, and not for the counts.", "The d shell of Ba is wide enough to take in part of the neighbours' states, so its weight at the Fermi level can be too high.", "These states are calculated without spin–orbit coupling, which would split Ba 5p and Pt 5d."], "values": {"filled_shells": {"Ba 5p": {"electrons_per_atom": 5.9, "centre_eV": -13.78, "lower_mark_eV": -14.0, "upper_mark_eV": -13.3}, "Pd 4d": {"electrons_per_atom": 9.3, "centre_eV": -3.77, "lower_mark_eV": -6.1, "upper_mark_eV": -2.1}, "Pt 5d": {"electrons_per_atom": 9.0, "centre_eV": -3.74, "lower_mark_eV": -5.8, "upper_mark_eV": -2.0}, "Ga 4s": {"electrons_per_atom": 1.2, "centre_eV": -6.58, "lower_mark_eV": -9.8, "upper_mark_eV": -1.5}, "Ga 4p": {"electrons_per_atom": 2.2, "centre_eV": -3.76, "lower_mark_eV": -8.6, "upper_mark_eV": -0.6}}, "states_at_the_fermi_level_per_eV_per_atom": 0.27, "mean_states_per_eV_per_atom_in_ranges_from_the_fermi_level": {"−1.5 to 0 eV": 0.42, "−0.3 to 0 eV": 0.3, "0 to 0.3 eV": 0.35, "0 to 1.5 eV": 0.37}, "shares_at_the_fermi_level_percent": {"Ga 4p": 41, "Pt 5d": 19, "Ba 5d": 13, "Ga 4s": 11, "Pd 4d": 8, "the rest": 9}, "states_at_the_fermi_level_per_eV_per_atom_of_its_element": {"Ba 5d": 0.28, "Pd 4d": 0.16, "Pt 5d": 0.2, "Ga 4s": 0.058, "Ga 4p": 0.22}}, "structure": {"cell": {"a": 4.309, "c": 29.249}, "sites": [["Ba", "3a", 0, 0, 0], ["Pd", "3b", 0, 0, 0.5], ["Pt", "6c", 0, 0, 0.2256], ["Ga", "6c", 0, 0, 0.1331], ["Ga", "6c", 0, 0, 0.4097]], "relaxed_in": "r²SCAN", "starting_structure": "a calculated one from the Alexandria database"}, "ground_state": {"method": "r²SCAN", "program": "our DFT code", "energy_above_hull_meV_per_atom": 86, "magnetic_order": "none"}, "notes_on_the_results": {"notes": ["Within 1.5 eV of the Fermi level the density of states, per eV and atom and averaged over about 0.1 eV, is highest (0.55) at −1.30 eV. Within 1.5 eV of the Fermi level it is lowest (0.26) at −0.05 eV."]}, "run_times": {"this_property": ["Our DFT code, r²SCAN single point with density of states, 2 runs (8 atoms, 10×10×10 k-mesh, 18×18×18 k-mesh for the density of states): 26 to 32 s each on 16 vCPUs (AMD EPYC).", "Of these, the runs added for the analysis of the shells (methods run: r²SCAN) used 6.9 vCPU-minutes.", "Of these, the runs added for the analysis of the Fermi level (methods run: r²SCAN) used 8.5 vCPU-minutes.", "A calculation may also rest on runs that weren't added for it."]}}